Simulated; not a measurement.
{"formula": "MgAs2", "space_group": "I4_122", "property": "Bader charges", "method": {"name": "r²SCAN, with Bader's analysis of the density", "program": "our DFT code", "known_error": "In our tests on over 100 crystals, our DFT code's and VASP's mean charges of an element differed by 0.01 e in the median, and by about 0.3 e at most, in perchlorates, where our DFT code's match a calculation with all the electrons."}, "notes": ["A Bader charge is not an oxidation state: in a salt it's usually smaller, and in an alloy it also counts how the atoms share the space.", "Our own script averages the atoms' charges, and gives any maximum of the density on a bond between two like atoms of a non-metal or metalloid to those atoms.", "The remaining notes are on the crystal's structure and ground state.", "The gap in r²SCAN is typically 20 to 30% too narrow, by our tests."], "caution": "The crystal's structure or ground state is in some doubt; see the notes after the results.", "values": {"mean_charges_e": {"Mg": 1.59, "As": -0.8}, "mean_basin_volumes_Å3": {"Mg": 7.6, "As": 32.5}}, "structure": {"cell": {"a": 7.945, "c": 4.602}, "sites": [["Mg", "4a", 0, 0, 0], ["As", "8f", 0.4432, 0.25, 0.125]], "relaxed_in": "r²SCAN", "starting_structure": "a calculated one from the Alexandria database"}, "ground_state": {"method": "r²SCAN", "program": "our DFT code", "energy_above_hull_meV_per_atom": 46, "magnetic_order": "none"}, "notes_on_the_results": {"notes": ["The remaining notes are on the crystal's structure and ground state.", "Only estimates put some other structures of this formula higher, so one may still be lower. They rest on stored DFT results in our DFT code's r²SCAN+rVV10, shifted by a fit to the scale of our DFT code's r²SCAN. Only the shift depends on structures that a learned potential relaxed."]}, "run_times": {"this_property": ["Our DFT code, r²SCAN single point with Bader charges (6 atoms, 256 k-points): 9 s on 4 vCPUs (AMD EPYC)."]}}